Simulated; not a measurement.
{"formula": "FrYCdS3", "space_group": "Cmcm", "property": "refractive index and optical absorption", "method": {"name": "r²SCAN+rVV10 by independent particles, moved to HSE06's gap, without excitons, local fields, phonons or spin–orbit coupling", "program": "dft", "known_error": "In our tests on 54 crystals with direct gaps over 1.2 eV, it missed the refractive index measured below the gap by 3% on average, while Abbe numbers were about a quarter too high, and absorption near the edge was often only half the measured."}, "notes": ["The onsets share the error of HSE06's gap. In our tests on 150 semiconductors to which it gave 1 to 4 eV, HSE06 missed the measured gap by 0.3 eV on average, and was up to about 1 eV too narrow in ionic ones.", "The remaining notes are on the crystal's structure and ground state.", "Nearly all the compounds of Fr from which the hull is built are copies of like elements' compounds, so a missing competing phase is likelier than usual.", "The gap in r²SCAN+rVV10 is typically 20 to 30% too narrow, by our tests."], "caution": "Some of these results are doubtful; see the notes after them.", "structure": {"cell": {"a": 4.122, "b": 15.627, "c": 10.749}, "sites": [["Fr", "4c", 0, 0.2618, 0.25], ["Y", "4a", 0, 0, 0], ["Cd", "4c", 0, 0.5453, 0.25], ["S", "4c", 0, 0.9478, 0.25], ["S", "8f", 0, 0.3845, 0.5434]], "relaxed_in": "r²SCAN+rVV10", "starting_structure": "a guess, made by putting other elements into a structure that a learned potential had relaxed, and scaling its cell"}, "values": {"refractive_index_at_long_wavelengths": 2.19, "electronic_permittivity": 4.79, "refractive_index_at_589_nm": 2.28, "refractive_index_at_589_nm_by_polarisation": {"along a": 2.3, "along b": 2.21, "along c": 2.33}, "birefringence_at_long_wavelengths": 0.099, "birefringence_at_589_nm": 0.121, "abbe_number": 17, "onset_of_direct_absorption_at_1_per_μm_eV": 3.72, "onset_above_band_gap_eV": 0.05, "onset_of_direct_absorption_at_10_per_μm_eV": 4.17, "direct_absorption_at_589_nm_per_μm": 0, "efficiency_of_an_ideal_solar_cell_0.5_μm_thick_by_direct_absorption_percent": 0.5}, "ground_state": {"method": "r²SCAN+rVV10", "program": "dft", "energy_above_hull_meV_per_atom": 3, "magnetic_order": "none"}, "notes_on_the_results": {"notes": ["Every transition is moved up by 0.56 eV, which makes the least direct gap 3.67 eV, as in HSE06. That is also its band gap.", "The transition across r²SCAN+rVV10's least direct gap, at Γ, is allowed: its Kane energy 2|p|²/m is 3.83 eV, as a mean over polarisations (4.6 along a, 6.9 along b and 0.00 along c). That is summed over the 2 transitions within about 0.03 eV of the lowest. Another strong transition lies only 0.06 eV higher, and isn't counted.", "The polarisations' onsets lie close together: their spread, from where one reaches 1 per μm to where all do, is 0.06 eV.", "Up to 11 eV, the mean ε₂, smoothed by 0.1 eV, has peaks of 7.1 at 5.1 eV and 7.1 at 5.8 eV.", "Spin–orbit coupling, which is left out, narrows the least direct gap by 0.07 eV, and may move the onsets by as much."]}, "run_times": {"this_property": ["HSE06 single point with band energies (12 atoms, 20 k-points, bands at 5 k-points): 20 s on 16 vCPUs (Intel Xeon).", "r²SCAN+rVV10 single point with independent-particle optics, 2 runs (12 atoms, 81 k-points): 99 s (1 k-point for the optics, 37 empty bands) and 11 min (72 empty bands, k·p interpolation between the k-points) on 4 vCPUs (Intel Xeon).", "Together these used 57 vCPU-minutes."]}}